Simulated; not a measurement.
{"material": "amorphous Sb₄₃S₅₇", "family": "infrared chalcogenide glasses", "design": {"base": "S", "second": "Sb", "second_percent": 43, "third": null, "third_percent": 0, "fourth": null, "fourth_percent": 0}, "nominal_atomic_percent": {"S": 57.0, "Sb": 43.0}, "method": "One cell of this glass, which learned potentials quenched from the melt and DFT then relaxed. One cell's values scatter about the glass's. The melts were cooled under a load, which was chosen to bring six trial glasses near their measured densities. So fast a quench leaves more disorder than a real glass has, and the composition may really crystallise or unmix. VASP then calculated the cells in r²SCAN+rVV10 at one k-point, without spin. A cell counts as relaxed if no force is over 0.15 eV/Å. A learned potential proposes how the ions follow a strain or a field, and directions in which it slides are pinned. That can leave one cell's modulus a fifth too high. The moduli are Voigt's averages, an upper bound. Neighbours are counted within 0.4 Å of the sum of their covalent radii but not across four-membered rings, and their means are over the atoms. The mean bond length averages each kind of bond's median. The formation energy is from the elements' crystals and molecules, whose runs had their own cutoff and k-meshes, with no correction. The electrons' responses are plain r²SCAN's. The spectrum is of independent electrons on a finer mesh, with the empty bands raised by HSE06's shift. Tauc's line is fitted where α is 100,000 to 400,000 per cm. The index is at 1550 nm, from that spectrum alone. The index leaves out the defects' absorption, below the Tauc gap or under 0.25 eV in r²SCAN. A nearly gapless cell's index can be a fifth from the others'.", "check_against_measurements": {"summary": "Against measurements on chalcogenide films and glasses, this method's mean error, and its root-mean-square error in a change, were: density 3% low and 4% (32 cases, and 1 with no value); Young's modulus 14% low and 20% (32 cases); index 7% high and 11% (18 cases); dielectric constant κ 4% high and 24% (8 cases, and 2 with no value); Tauc gap 22% low and 29% (27 cases). Over amorphous materials of all sorts, they were 1% high and 2% for 50 bond lengths, and 1% high and 13% for 53 coordination numbers. Between like materials the Tauc gap did no better than predicting no change. There were too few cases to judge dielectric constant κ. No formation energy or thermal conductivity was compared.", "properties": {"density": {"bar": "met", "least_change_taken_as_resolved": "10%"}, "Young's modulus": {"bar": "missed, with an error in a change of 20%, against a bar of 13% and 44% for predicting no change", "least_change_taken_as_resolved": "22%"}, "refractive index": {"bar": "missed, with an error in a change of 11%, against a bar of 3.5% and 22% for predicting no change", "least_change_taken_as_resolved": "13%"}, "mean bond length": {"bar": "missed, with an error in a change of 2.7% among films, against a bar of 2% and 22% for predicting no change", "least_change_taken_as_resolved": "4%"}, "mean coordination number": {"bar": "missed, with an error in a change of 13% (15% among films), against a bar of 10% and 69% for predicting no change", "least_change_taken_as_resolved": "17%"}}, "failed": {"Tauc gap, between like materials": "an error in a change of 29%, against a bar of 9% and 24% for predicting no change"}}, "atoms_in_the_cell": {"S": 56, "Sb": 42}, "density_g_per_cm3": 4.146, "youngs_modulus_gpa": 17.877, "mean_coordination": 2.449, "mean_bond_length_angstrom": 2.513, "formation_energy_ev_per_atom": -0.186, "static_dielectric_constant": 17.579, "refractive_index": 2.909, "tauc_gap_ev": 1.378, "bulk_modulus_gpa": 16.007, "shear_modulus_gpa": 6.803, "electronic_dielectric_constant": 8.26, "hse06_gap_between_levels_at_gamma_ev": 1.582, "failures": [], "structure_from_the_learned_potential": {"cubic_cell_side_angstrom": 13.952, "positions_angstrom": {"S": [[8.418, 3.585, 4.795], [5.558, 7.41, 5.061], [12.868, 5.782, 10.359], [4.048, 6.097, 2.038], [9.947, 8.388, 10.703], [13.444, 11.479, 4.924], [3.77, 12.029, 11.805], [10.547, 10.495, 3.129], [7.484, 12.392, 12.153], [2.062, 6.169, 4.99], [10.104, 3.587, 1.722], [3.192, 8.379, 7.772], [8.57, 8.695, 0.65], [7.198, 8.023, 8.513], [10.041, 0.13, 0.025], [4.609, 0.26, 5.801], [5.121, 11.106, 9.023], [7.579, 6.251, 2.559], [0.041, 3.173, 8.203], [9.331, 2.332, 8.118], [3.776, 2.887, 8.84], [7.883, 12.211, 1.887], [4.608, 1.735, 12.177], [13.273, 1.775, 1.106], [8.395, 0.001, 5.326], [11.966, 11.093, 11.348], [1.233, 8.026, 1.832], [1.123, 9.78, 12.71], [5.985, 8.989, 11.867], [8.597, 10.445, 5.874], [13.034, 8.823, 8.609], [10.875, 5.819, 13.097], [3.402, 10.857, 5.387], [6.407, 3.266, 1.63], [1.277, 6.483, 12.433], [11.348, 0.371, 3.57], [13.299, 12.06, 1.308], [8.287, 2.846, 12.481], [4.248, 13.1, 2.215], [8.967, 7.186, 5.436], [12.041, 0.461, 10.199], [9.232, 12.51, 8.664], [2.628, 13.416, 8.196], [13.864, 3.122, 4.659], [5.277, 9.517, 2.078], [12.767, 7.37, 4.526], [0.544, 13.29, 12.37], [5.579, 5.392, 12.769], [6.829, 4.629, 7.756], [4.452, 6.176, 9.914], [2.943, 2.382, 3.271], [0.168, 2.854, 11.878], [6.386, 0.657, 9.264], [13.091, 0.119, 6.728], [11.204, 5.599, 7.419], [11.999, 9.008, 0.273]], "Sb": [[12.969, 10.112, 2.875], [5.096, 9.609, 6.79], [3.375, 7.881, 3.627], [13.475, 6.414, 8.061], [5.878, 11.61, 3.269], [12.216, 12.149, 9.191], [1.972, 11.826, 13.701], [7.469, 12.413, 6.881], [0.389, 1.336, 9.901], [11.322, 12.747, 5.446], [12.337, 2.443, 6.516], [7.269, 8.503, 3.446], [2.468, 4.918, 10.744], [2.632, 7.993, 13.688], [7.247, 10.011, 10.026], [8.487, 2.132, 2.831], [10.915, 5.76, 4.942], [2.122, 13.794, 5.808], [1.248, 11.492, 8.744], [12.391, 8.616, 11.085], [1.456, 9.712, 6.434], [7.609, 0.051, 0.121], [10.969, 4.219, 10.162], [5.677, 5.006, 3.522], [10.585, 2.501, 13.429], [7.287, 2.308, 6.693], [4.422, 5.04, 7.728], [9.382, 8.639, 7.409], [1.22, 1.407, 13.564], [13.676, 0.05, 2.856], [3.258, 9.958, 10.263], [10.528, 7.249, 1.151], [5.0, 1.12, 3.59], [8.783, 0.66, 9.872], [9.155, 6.14, 11.318], [5.675, 11.063, 13.171], [0.418, 5.919, 3.25], [2.162, 2.734, 5.671], [3.725, 3.82, 13.149], [5.78, 2.84, 10.303], [7.601, 4.792, 0.003], [10.088, 10.709, 0.709]]}}, "structure_relaxed_by_dft": {"cubic_cell_side_angstrom": 14.04, "positions_angstrom": {"S": [[8.477, 3.474, 4.657], [5.599, 7.587, 4.828], [13.106, 5.605, 10.308], [3.94, 5.858, 2.122], [10.061, 8.168, 10.444], [12.904, 11.703, 5.386], [4.729, 12.207, 12.758], [10.514, 10.344, 2.988], [8.127, 11.946, 12.241], [2.095, 6.2, 5.165], [10.046, 3.587, 1.689], [2.874, 8.231, 7.82], [8.962, 8.805, 0.151], [7.285, 8.17, 8.112], [10.004, 0.134, 0.166], [4.197, 0.244, 5.732], [5.026, 11.061, 9.015], [7.496, 6.608, 2.156], [0.276, 2.888, 8.59], [9.298, 1.626, 7.371], [4.155, 2.865, 8.63], [7.642, 12.165, 1.572], [4.472, 1.908, 12.112], [13.275, 1.67, 1.234], [7.381, 13.788, 4.703], [12.09, 10.963, 11.611], [1.333, 7.826, 1.51], [1.79, 10.078, 12.854], [6.167, 8.752, 11.577], [8.539, 10.704, 5.606], [13.125, 8.855, 8.738], [11.071, 5.816, 13.131], [3.104, 11.056, 5.506], [6.434, 3.289, 1.535], [1.582, 7.081, 11.761], [11.079, 0.521, 3.711], [13.335, 12.207, 1.658], [8.45, 2.838, 12.453], [4.669, 0.157, 2.007], [9.143, 7.495, 5.057], [12.519, 0.292, 10.837], [9.633, 12.495, 9.047], [2.393, 13.46, 8.347], [13.615, 3.52, 5.195], [4.813, 9.474, 1.794], [12.836, 7.151, 4.566], [1.269, 13.367, 12.929], [5.723, 5.432, 12.732], [7.231, 4.611, 7.712], [4.72, 6.226, 9.79], [2.25, 2.413, 3.597], [0.474, 2.822, 12.305], [6.655, 0.525, 9.666], [12.571, 0.377, 7.225], [10.977, 6.012, 7.566], [12.417, 9.004, 0.359]], "Sb": [[12.936, 10.351, 3.263], [5.14, 10.192, 6.604], [3.126, 7.853, 3.35], [13.366, 6.496, 8.006], [5.847, 12.445, 3.266], [12.168, 12.264, 9.514], [2.767, 11.86, 0.183], [7.152, 12.408, 6.75], [0.775, 1.173, 10.407], [10.926, 13.21, 5.767], [11.959, 2.805, 7.631], [6.838, 8.835, 3.056], [2.591, 5.161, 10.592], [2.916, 8.019, 13.679], [7.328, 9.935, 9.863], [8.411, 2.057, 2.657], [10.884, 5.778, 5.102], [1.746, 13.947, 6.007], [1.235, 11.394, 9.05], [12.416, 8.531, 11.165], [1.313, 9.759, 6.65], [7.592, 13.847, 13.724], [11.37, 3.88, 10.454], [5.869, 5.351, 3.542], [10.677, 2.414, 13.581], [7.142, 2.464, 6.49], [4.766, 5.052, 7.639], [9.439, 8.882, 7.064], [1.429, 1.468, 0.094], [13.441, 0.135, 3.16], [3.29, 9.44, 9.965], [10.711, 7.34, 1.056], [4.552, 1.793, 3.88], [9.103, 0.725, 9.719], [9.406, 5.954, 11.289], [6.431, 10.501, 13.448], [0.401, 5.394, 3.687], [1.765, 2.822, 6.15], [3.74, 4.057, 13.072], [5.961, 2.816, 10.376], [7.7, 4.738, 13.996], [10.584, 10.72, 0.518]]}}, "run_times": ["melt and quench on a learned NEP in LAMMPS, and an anneal on PET-MAD-S 1.6, 6 runs (98 to 102 atoms): 1,008 to 1,159 s each on 4 vCPUs (AMD EPYC).", "r²SCAN+rVV10 relaxation in VASP, 6 runs (98 to 102 atoms): 738 to 1,848 s each on 16 vCPUs (AMD EPYC, Intel Xeon).", "r²SCAN response to a field in VASP, 4 runs (98 to 102 atoms): 886 to 2,461 s each on 16 vCPUs (AMD EPYC).", "r²SCAN+rVV10 force constants in VASP, 4 runs (98 to 102 atoms): 440 to 758 s each on 16 vCPUs (AMD EPYC, Intel Xeon).", "r²SCAN+rVV10 elastic constants in VASP, 6 runs (98 to 102 atoms): 659 to 1,171 s each on 16 vCPUs (AMD EPYC, Intel Xeon).", "HSE06 levels in VASP, 4 runs (98 to 102 atoms): 141 to 190 s each on 16 vCPUs (AMD EPYC, Intel Xeon).", "r²SCAN optical spectrum in VASP, 4 runs (98 to 102 atoms): 268 to 616 s each on 16 vCPUs (AMD EPYC, Intel Xeon)."]}